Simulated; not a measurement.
{"formula": "C20H44Li2N4", "space_group": "P-1", "property": "point defect", "of": {"defect": "P on N's site", "site": ["N", "2i", 0.1878, 0.1803, 0.0639]}, "method": {"name": "r²SCAN+rVV10 supercell at one k-point, searched from several starting structures in PBEsol, corrected for its size, and set against HSE06's band edges", "program": "VASP 6.6.1, with our DFT code for the band edges and the permittivity, and pydefect 0.10.1 for the correction"}, "notes": ["Charges from +2 to −2 were calculated, in a supercell of 140 atoms whose images lie 9.5 Å apart. There, at one mean-value k-point, away from Γ, VASP relaxed 15 defect structures with PBEsol, and then, with r²SCAN+rVV10, the best at each charge that the defect held. A relaxation stops, often at its first step in the second functional, once it is predicted to gain under 4 meV more in the first or 8 meV in the second, and that gain is counted. One that runs out of steps may have up to 50 meV left. The size correction (after Kumagai and Oba) uses a static permittivity of 2.8 to 3.0 by axis. Of two sites it is on the one that is lowest at a charge of 0, by 0.63 eV in PBEsol. Its other charges were started only there, and on another site its levels may differ.", "An electron that might trap itself beside it wasn't sought. Only the nearest neighbours are listed, so longer bonds may be left out.", "The remaining notes are on the crystal's structure and ground state.", "The gap in r²SCAN+rVV10 is typically 20 to 30% too narrow, by our tests."], "caution": "Some of these results are doubtful; see the notes after them.", "values": {"stable_charges": null, "transition_levels": null, "formation_energy_with_fermi_level_at_valence_band_top_eV": null, "formation_energy_with_fermi_level_in_mid_gap_eV": null}, "structure": {"cell": {"a": 7.674, "b": 8.805, "c": 9.04, "alpha": 108.26, "beta": 111.68, "gamma": 91.66}, "sites": [["Li", "2i", 0.0519, 0.3752, 0.0087], ["C", "2i", 0.0004, 0.4388, 0.6948], ["C", "2i", 0.043, 0.2803, 0.5921], ["C", "2i", 0.0923, 0.0109, 0.9886], ["C", "2i", 0.1399, 0.8369, 0.5296], ["C", "2i", 0.1853, 0.5558, 0.8068], ["C", "2i", 0.2572, 0.2382, 0.2498], ["C", "2i", 0.2627, 0.8544, 0.4348], ["C", "2i", 0.2862, 0.6871, 0.3296], ["C", "2i", 0.3513, 0.191, 0.0186], ["C", "2i", 0.4223, 0.709, 0.2486], ["N", "2i", 0.1058, 0.5856, 0.2078], ["N", "2i", 0.1878, 0.1803, 0.0639], ["H", "2i", 0.0647, 0.9706, 0.8536], ["H", "2i", 0.0854, 0.5089, 0.4011], ["H", "2i", 0.1257, 0.3059, 0.5241], ["H", "2i", 0.1324, 0.2267, 0.6822], ["H", "2i", 0.1105, 0.9549, 0.5938], ["H", "2i", 0.1389, 0.2401, 0.2889], ["H", "2i", 0.1625, 0.6755, 0.8745], ["H", "2i", 0.1884, 0.9346, 0.0448], ["H", "2i", 0.1958, 0.9189, 0.3473], ["H", "2i", 0.2186, 0.7887, 0.6291], ["H", "2i", 0.2614, 0.5736, 0.7309], ["H", "2i", 0.2784, 0.5091, 0.9014], ["H", "2i", 0.3062, 0.1407, 0.8811], ["H", "2i", 0.3332, 0.362, 0.3018], ["H", "2i", 0.3532, 0.1608, 0.3032], ["H", "2i", 0.359, 0.6293, 0.425], ["H", "2i", 0.3651, 0.7728, 0.1592], ["H", "2i", 0.4018, 0.9268, 0.5244], ["H", "2i", 0.4165, 0.3176, 0.0637], ["H", "2i", 0.4494, 0.5925, 0.1792], ["H", "2i", 0.4605, 0.1249, 0.077], ["H", "2i", 0.4412, 0.2201, 0.6548]], "relaxed_in": "r²SCAN+rVV10", "starting_structure": "a measured one from the Crystallography Open Database"}, "ground_state": {"method": "r²SCAN+rVV10", "program": "our DFT code", "energy_above_hull_meV_per_atom": 102, "magnetic_order": "none"}, "notes_on_the_results": {"notes": ["The band edges are HSE06's, by our DFT code, 4.3 eV apart. Aligned by the mean electrostatic potential, HSE06's valence-band top lies 0.54 eV below r²SCAN+rVV10's, and its conduction-band bottom 0.40 eV above r²SCAN+rVV10's, whose gap is 3.40 eV with the supercell's settings. Unless it is said below, a deep level stays put while those edges move, so its depth changes by that edge's shift.", "The defect's levels aren't settled, since at a charge of −2 the whole cell rearranged. Started from the same rearrangement, the perfect supercell gains nothing that matters in PBEsol, so the rearrangement is the defect's own, and reaches too far for this cell.", "The study goes on without counting those runs of the defect, so none of the numbers below is settled. That leaves no calculated state at a charge of −2, though one there may be stable. It may lie far lower, so any formation energy below may be far too high, and any charge beyond those that were calculated is a guess. As the Fermi level rises through the gap, the defect's charge goes from 0 to −1. (0/−1) lies 4.16 eV above the valence-band top and 0.18 eV below the conduction-band bottom.", "At a charge of 0, it has 3 C at 1.82 Å, where N had 3 C at 1.47 Å, and 2 H atoms have moved 0.7 Å off their sites. At a charge of −1, with one unpaired electron and 62% of the atoms' spin on one P, two C and one Li, it has 3 C at 1.84 to 1.94 Å, where N had 3 C at 1.47 Å, and 3 H atoms have moved 1.0 to 1.3 Å off their sites.", "Formation energy, not settled: 1.14 eV with the Fermi level in mid-gap (1.14 eV at the valence-band top and 0.96 eV at the conduction-band bottom), with chemical potentials, counted from the elements at 0 K, of −1.62 eV for P and −0.49 eV for N, in equilibrium with elemental C, solid CH₄ from the Materials Project, solid NH₃ from the Materials Project, solid Li₂CN₂ from the Materials Project and solid LiPN₂ from the Materials Project. By these energies the crystal can't form from H₂ and N₂ at 1000 K and 1 bar (−0.71 eV for H and −1.03 eV for N), so, of the growths that its competing phases allow, the one that needs the least of those gases is taken, whether or not it is the best. These energies put the crystal 102 meV per atom above its competing phases of other formulas, so it is taken as level with them, which narrows the chemical potentials' range or fixes them.", "At a charge of −1 the defect can capture a hole from the valence-band top, which frees 4.16 eV. Its luminescence isn't settled, since its levels aren't, so these numbers are only for information. The atoms then move, by 3.4 amu^½ Å in mass-weighted distance, and give 0.46 eV to phonons, so the emission peaks at 3.70 eV. Of that relaxation, 0.08 eV is the correction for the cell's size, mostly for the ions' polarisation beyond it. The motion and its forces are only those within the cell. By the forces that set off that motion, the phonons' mean energy is 76 meV, and so the Huang–Rhys factor is 6.0. That makes the band 0.44 eV wide at half its height in the cold, and 0.46 eV at 300 K. The two states' parabolas cross 7.5 eV up, which is the classical barrier to capture without light. Any error in HSE06's gap passes into these energies.", "At a charge of −2 at least one starting structure didn't settle, or rearranged the whole cell, and is left out. (0/−1) lies inside r²SCAN+rVV10's own conduction band, and is in the gap only if it really stays put while that edge moves to HSE06's.", "These further numbers aren't settled. A state at a charge of −2 isn't counted, since the whole cell rearranged. If it is counted, then by r²SCAN+rVV10's own states, at 0, −1 and −2, (0/−2) lies 0.47 eV below the conduction-band bottom.", "The remaining notes are on the crystal's structure and ground state.", "Its volume ends 6% smaller than in the measured structure from which it began. The calculation leaves out thermal and zero-point expansion."], "on_the_method": {"known_error": "This sort of defect wasn't checked systematically, but donors' levels deeper than 0.1 eV were 0.4 eV from measured ones on average, and anion vacancies' 0.6 eV; formation energies were 0.5 eV off for Schottky and Frenkel pairs, nearly all in halides, and a like calculation of neutral oxygen vacancies was 0.8 eV off."}}, "run_times": {"this_property": ["Our DFT code, r²SCAN single point, 2 runs (70 atoms): 7 s (3×3×3 k-mesh) and 21 s (80 k-points) on 16 vCPUs (AMD EPYC).", "Our DFT code, r²SCAN single point with band energies, 3 runs (70 atoms, 3×3×3 k-mesh): from 16 s (bands at 59 k-points) to 35 s (bands at 107 k-points) on 16 vCPUs (AMD EPYC), summing to 73 s.", "Our DFT code, HSE06 single point with band energies (70 atoms, 12 k-points, bands at 3 k-points): 2.4 min on 16 vCPUs (AMD EPYC).", "Our DFT code, r²SCAN single point with band energies (70 atoms, 36 k-points, bands at 4 k-points): 6 s on 16 vCPUs (AMD EPYC).", "Our DFT code, r²SCAN DFPT Γ-point phonons, permittivity and Born charges with their ground state (70 atoms, 3×3×3 k-mesh, further k-points of its own for the field's response): 1.7 min on 16 vCPUs (AMD EPYC).", "pydefect, finite-size charge corrections, 16 runs: 2 to 4 s each on 4 vCPUs (AMD EPYC), summing to 40 s.", "Its runs, timed or not, include those on the perfect crystal, and any on an element, but not those behind its hull of competing phases."]}}